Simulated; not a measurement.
{"formula": "Rb4FeSbCl12", "space_group": "P4/mmm", "property": "effective masses", "method": {"name": "r²SCAN+U+rVV10 without spin–orbit coupling or phonons, as the bare bands' conductivity masses, averaged over each edge's carriers at 300 K", "program": "The DFT code and BoltzTraP2 26.3.1", "known_error": "We have no test on magnets, whose masses depend strongly on the functional and the U."}, "notes": ["A carrier's mass is the harmonic mean over directions.", "The distance to the next band is the least at one k-point, among the states within 0.1 eV of the edge.", "The moments are held in their order, which a real crystal may have lost at 300 K. Another order, even of nearly the same energy, can halve or double a heavy mass.", "Values are capped at 50 mₑ. A heavier mass is only rough, and the interpolation's noise can make it far too light.", "The calculated cell is nearly 8 copies of a smaller one. That folds the bands, so the next band can be the same one, brought from another wavevector.", "These masses can depend strongly on the U, and with the same U two codes differed by a quarter in one of our tests. Real carriers in such a crystal may hop as small polarons, which are left out.", "The remaining notes are on the crystal's structure and ground state.", "In our tests on five chlorides and bromides, the gap in r²SCAN with a U was up to 1.5 eV too narrow.", "r²SCAN+U+rVV10 can choose the wrong magnetic order, or give one to a crystal that really has none."], "caution": "Some of these results are doubtful; see the notes after them.", "structure": {"cell": {"a": 7.035, "c": 9.914}, "sites": [["Rb", "4i", 0, 0.5, 0.2233], ["Fe", "1a", 0, 0, 0], ["Sb", "1d", 0.5, 0.5, 0.5], ["Cl", "2g", 0, 0, 0.2434], ["Cl", "2h", 0.5, 0.5, 0.2589], ["Cl", "4j", 0.2409, 0.2409, 0], ["Cl", "4k", 0.2596, 0.2596, 0.5]], "relaxed_in": "r²SCAN+U+rVV10 (U = 2.5 eV on Fe)", "starting_structure": "a calculated one from the Materials Project"}, "values": {"electron_mass_mₑ": 1.3, "electron_masses_by_direction_mₑ": {"in the ab plane": 1.1, "along c": 2.1}, "electron_density_of_states_mass_mₑ": 1.1, "effective_density_of_conduction_states_at_300_K_per_cm3": 3e+19, "distance_to_the_next_conduction_band_of_its_spin_eV": 0.38, "hole_mass_mₑ": 2.3, "hole_masses_by_direction_mₑ": {"in the ab plane": 1.6, "along c": "over 50"}, "hole_density_of_states_mass_mₑ": 3.4, "effective_density_of_valence_states_at_300_K_per_cm3": 1.5e+20, "distance_to_the_next_valence_band_of_its_spin_eV": 0.08}, "ground_state": {"method": "r²SCAN+U+rVV10", "program": "dft", "energy_above_hull_meV_per_atom": 0, "magnetic_order": "antiferromagnetic"}, "notes_on_the_results": {"notes": ["Holes: 1.55 mₑ in the ab plane and over 2800 along c, with a harmonic mean of 2.33. Their density-of-states mass, with all bands and valleys, is 3.35 mₑ. At the edge's own wavevector, the next band of its spin lies 0.21 eV lower. Among the states within 0.1 eV of the edge, that vertical distance falls to about 0.08 eV.", "The gap of these bands, 1.00 eV, is well under HSE06's, 1.79, but HSE06 can overstate the gaps of such compounds, so either may be the nearer."]}, "run_times": {"this_property": ["r²SCAN+U+rVV10 single point with band energies, 6 runs (36 atoms, 4×4×4 k-mesh, spin-polarised): from 23 s (bands at 12 k-points) to 6.1 min (bands at 320 k-points) on 16 vCPUs, summing to 15 min.", "BoltzTraP2, band interpolation and Boltzmann transport (36 atoms, 22 bands, 182 irreducible k-points): 4 s on 4 vCPUs (Intel Xeon).", "Together these used 4.1 vCPU-hours."]}}